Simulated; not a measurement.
{"formula": "NdNiGe3", "space_group": "Cmmm", "property": "relaxed structure and formation energy", "method": {"name": "r²SCAN", "program": "our DFT code", "known_error": "On compounds of trivalent lanthanides with 4f in the core in our tests, it missed measured volumes by 1.5% and five formation enthalpies by 0.1 eV per atom on average. Its competing phases and elements may have used one too. Put on one zero, their energies agreed within 0.13 meV per atom in nine of ten, but about one magnetic run in fifty ended in another state."}, "notes": ["A learned potential took the relaxation's first steps, and DFT finished it. No distortion of lower symmetry was looked for, except any that an order of spins or orbitals brings, so the crystal may be unstable against one.", "The hull is built from a list of measured and predicted phases of these elements, in the same method. Most of those were relaxed by a learned potential and then loosely by DFT, which in a few left the potential's cell as it was.", "The states at the Fermi level are averaged over about 0.1 eV.", "A label such as Ge1 counts that element's sites, in the structure's order.", "The formation energy is relative to double hcp Nd, ferromagnetic fcc Ni and diamond Ge.", "Nd is calculated as trivalent, with its 4f electrons held in the core, so their moment and levels are left out. Its PAW file is pslibrary's, regenerated with an added f projector that was set by agreement with VASP.", "Holding 4f in the core leaves false steps in formation energy from one lanthanide to the next. The energy above the hull mostly cancels these steps. A frozen 4f shell overstates the lanthanides' contraction. In our r²SCAN tests against measured cells, insulators' volumes were typically 2% too large with Pr or Nd and 1 to 2% too small with Dy to Tm, against 0.5% too large with Y, La or Lu."], "caution": "Some of these results are doubtful; see the notes after them.", "structure": {"cell": {"a": 4.131, "b": 21.706, "c": 4.167}, "sites": [["Nd", "4i", 0, 0.1682, 0], ["Ni", "4j", 0, 0.3917, 0.5], ["Ge", "4i", 0, 0.4433, 0], ["Ge", "4j", 0, 0.0567, 0.5], ["Ge", "4j", 0, 0.2842, 0.5]], "relaxed_in": "r²SCAN", "before_relaxation": {"source": "a calculated one from the Materials Project", "space_group": "Cmmm", "cell": {"a": 4.124, "b": 21.71, "c": 4.171}, "sites": [["Nd", "4i", 0, 0.1683, 0], ["Ni", "4j", 0, 0.3918, 0.5], ["Ge", "4i", 0, 0.4433, 0], ["Ge", "4j", 0, 0.0567, 0.5], ["Ge", "4j", 0, 0.2843, 0.5]]}}, "values": {"formation_energy_eV_per_atom": -0.628, "energy_above_hull_meV_per_atom": 2, "band_gap_eV": 0.0, "states_at_fermi_level_per_eV_per_atom": 0.26, "unenhanced_sommerfeld_coefficient_mJ_per_K2_per_mol_of_atoms": 0.62, "density_g_per_cm3": 7.48, "volume_Å3_per_atom": 18.68, "magnetic_order_without_4f_moments": "none", "dimensions_of_bonding": 3, "is_polar": false, "nearest_neighbours_Å": {"Ni–Ge": 2.34, "Nd–Ge": 3.11}, "neighbours": {"Nd": "10 Ge at 3.11 to 3.27 Å and 4 Ni at 3.21 Å", "Ni": "5 Ge (1 at 2.34, 2 at 2.35 and 2 at 2.37 Å) and 4 Nd at 3.21 Å", "Ge1": "2 Ni at 2.37 Å, 1 Ge at 2.46 Å and 2 Nd at 3.18 Å [4 more Ge at 2.93 Å]", "Ge2": "2 Ni at 2.35 Å, 1 Ge at 2.46 Å and 2 Nd at 3.19 Å [4 more Ge at 2.93 Å]", "Ge3": "1 Ni at 2.34 Å, 2 Ge at 2.54 Å and 6 Nd (4 at 3.11 and 2 at 3.27 Å)"}, "lowest_mixture_of_other_formulas": [{"formula": "NdNiGe2", "space_group": "Cmcm", "share_of_atoms": 0.8, "formation_energy_eV_per_atom": -0.788, "structure_is_from": "the Materials Project"}, {"formula": "Ge", "share_of_atoms": 0.2}], "energy_above_that_mixture_meV_per_atom": 2}, "notes_on_the_results": {"notes": ["Learned potentials relaxed some other structures of this formula and put them higher, and DFT didn't calculate them, so one may still be lower. The nearest is in space group I4mm, and is estimated to lie about 45 meV per atom higher.", "The relaxed crystal is itself among the listed phases, one from the Materials Project, and the Materials Project or the COD lists a sample in its space group.", "No lower state came from starting with parallel or opposed spins.", "Its electrons could fill whole bands, but these overlap the next by at least 1.91 eV."]}, "run_times": {"relaxation_and_ground_state": ["The learned potential PET-OMat, first guess at the structure, which DFT may not use (10 atoms): 10 s on 4 vCPUs (AMD EPYC).", "Our DFT code, r²SCAN single point, 10 runs (10 atoms): from 14 s (243 k-points, light settings) to 33 s (243 k-points, spin-polarised, light settings) on 4 vCPUs (AMD EPYC), summing to 3.5 min.", "Our DFT code, r²SCAN single point, 4 runs (20 atoms, spin-polarised, light settings): from 15 s (100 k-points) to 31 s (144 k-points) on 16 vCPUs (AMD EPYC), summing to 84 s.", "Our DFT code, r²SCAN relaxation (10 atoms, 243 k-points, 6 steps): 13 s on 16 vCPUs (AMD EPYC).", "Our DFT code, r²SCAN single point with band energies (10 atoms, 240 k-points, bands at 254 k-points): 15 s on 16 vCPUs (AMD EPYC).", "Together these used 45 vCPU-minutes."]}}